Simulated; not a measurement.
{"formula": "InVO4", "space_group": "Cmcm", "property": "relaxed structure and ground state", "method": {"name": "PBEsol", "program": "VASP 6.6.1", "in_general": "The crystal is relaxed with density functional theory in VASP, a plane-wave PAW code, using PBEsol, a GGA functional, with spin. DFT starts from a learned potential's guess (PET-MAD or PET-OMat) where that lies near the starting structure, and from the starting structure too where the guess goes far. A few collinear magnetic orders are tried wherever a moment survives, and the relaxation keeps the starting symmetry unless such an order lowers it. All this is at 0 K, for perfectly ordered crystals, without zero-point energy, spin–orbit coupling, a Hubbard U or long-range dispersion forces. VASP gives the energies, forces and stresses, and our own optimiser moves the atoms and the cell, with the stress corrected for the finite cutoff."}, "structure": {"cell": {"a": 5.735, "b": 8.549, "c": 6.641}, "sites": [["In", "4a", 0, 0, 0], ["V", "4c", 0, 0.359, 0.25], ["O", "8f", 0, 0.2472, 0.0457], ["O", "8g", 0.243, 0.9746, 0.25]], "relaxed_in": "PBEsol", "starting_structure": "a measured one from the Crystallography Open Database", "before_relaxation": {"space_group": "Cmcm", "cell": {"a": 5.765, "b": 8.542, "c": 6.592}, "sites": [["In", "4a", 0, 0, 0], ["V", "4c", 0, 0.3626, 0.25], ["O", "8f", 0, 0.2503, 0.0434], ["O", "8g", 0.2407, 0.9787, 0.25]]}}, "values": {"volume_Å3_per_atom": 13.57, "density_g_per_cm3": 4.69, "formation_energy_eV_per_atom": -2.101, "band_gap_eV": 3.13, "least_direct_gap_eV": 3.13, "magnetic_order": "none"}, "measured": ["Measured at an unlisted temperature: a = 5.765 Å, b = 8.542 Å and c = 6.592 Å (Touboul and Tolédano, Acta Crystallographica B 36, 240, 1980; COD 2106117). The relaxed volume is 0.3% larger. In the measured cell, the relaxed fractional coordinates put every atom within 0.04 Å of its measured place."], "notes_on_the_results": {"notes": ["Relaxed InVO₄: space group Cmcm, 12 atoms in the primitive cell, 13.57 Å³ per atom, 4.69 g/cm³", "Neighbours: In has 6 O (2 at 2.13 and 4 at 2.18 Å) [InO₆ octahedron, angles 80 to 100°]. V has 4 O (2 at 1.66 and 2 at 1.77 Å) [VO₄ tetrahedron]. O1 has 1 V at 1.66 Å and 1 In at 2.13 Å (V–O–In 133°). O2 has 1 V at 1.77 Å and 2 In at 2.18 Å. The shortest In–In distance is 3.32 Å and In–V 3.49 Å.", "Formation energy: −2.101 eV per atom, from tetragonal In (space group I4/mmm), bcc V (space group Im-3m) and O₂ molecules.", "Magnetism: no moments survive from a start with parallel spins.", "Band gap (PBEsol): 3.13 eV, direct, at the zone-boundary point k = (0, 1, 0). Here k is in the reciprocal axes of the conventional cell."]}, "run_times": {"this_calculation": ["VASP, PBEsol single point, 2 runs (12 atoms): 52 s (32 k-points, spin-polarised, light settings) and 66 s (144 k-points) on 16 vCPUs (AMD EPYC).", "The learned potential PET-OMat, finite-difference Hessian to precondition DFT's relaxation (12 atoms): 10 s on 4 vCPUs (Intel Xeon).", "VASP, PBEsol relaxation (12 atoms, 32 k-points, 4 steps): 2.5 min on 16 vCPUs (AMD EPYC).", "VASP, PBEsol single point with band energies (12 atoms, 60 k-points, bands at 89 k-points): 2.3 min on 16 vCPUs (AMD EPYC).", "Together these used 1.8 vCPU-hours."]}}